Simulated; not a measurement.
{"what": "The least recoil energy that knocks Ta off a surface, as in sputtering and in the ion step of plasma atomic layer etching", "surface": "bare TaC(100)", "kick": "It's given to the Ta atom, along the outward normal.", "series": "Other records change the material, its ending, the modifier, its coverage, the kicked atoms or the angle.", "method": "Born–Oppenheimer molecular dynamics in plane-wave PAW DFT, with r²SCAN in VASP, a cutoff of 400 eV and no dipole correction. It has a shifted 2×2 mesh, Gaussian smearing of 0.2 eV, whose free energy it follows, and the PAW files C and Ta_pv.", "search": "The kicked atoms are given one common velocity, and the rest start still, at 0 K. Velocity Verlet moves them on VASP's forces, with no thermostat and a time step that keeps each move under about 0.1 Å. As bonds stretch, the electrons are solved again from spin-polarised starts, and a lower state is taken. A trial near the threshold then goes back to about where that state became the lower. The energy that it still gains is added to the outward motion of the kicked atoms and their ligands. A trial ends once the leading atom has turned back, or has come clear, with whatever it carries, by 2.5 Å more than the covalent radii's sum and at least 4 Å, or by 0.8 Å less once it's over the whole slab and pulled by under 0.2 eV/Å. One that does neither in 1.6 ps or 700 steps, or that nears the slab's next image, counts as not leaving. One that is clear counts as leaving if it has energy to spare. That is its kinetic energy along the normal, less the binding that remains and the numerical drift of the total energy, of which a hot molecule, or one with atoms that weren't kicked, is charged only its rise's share. The binding comes from the slab and the fragment calculated apart, each neutral and as it stands. Kicks are tried until one that takes it off and one that doesn't lie within 6%. That assumes that a stronger kick never does less, which can fail where the atom runs into others or can take them with it. Where that seemed likely, a weaker kick was tried too.", "limits": "This is one site and one direction, and counts only the first flight. What leaves is taken to be neutral, and the electrons stay in their lowest state that was found. Their total spin is free to change, which a real flight may be too quick for, and would then cost more. There are no vibrations, which would spread the threshold, and no spin–orbit coupling, which would lower it for a heavy open-shell atom. It isn't the ion energy at which sputtering begins, since an ion passes on only part of its energy, and that has to be turned outwards.", "check_against_measurements": "Three thresholds in r²SCAN were checked against electron-beam damage. A threshold's largest part is the energy to free an atom, which was checked by 24 elements' cohesive energies, without zero-point or spin–orbit terms. In r²SCAN those are a mean of 0.36 eV (6%) off, and the differences between elements 0.51 eV (25%), of which 94% have the right sign. The three thresholds meet the marks that were set beforehand, and those differences miss theirs, of 20%. Neither check has a surface of this sort, so it's unchecked.", "slab": "Ta₃₂C₃₂, over 79 Å². The slab was cut from the bulk crystal, with 4 atomic layers. The lowest 2 are held at the bulk's places. Its lattice is r²SCAN+rVV10's, from our DFT code. Its free atoms were relaxed in r²SCAN in VASP, to a largest force of 0.01 eV/Å.", "threshold_in_r²SCAN": {"eV": 14.3, "between_eV": [13.91, 14.68], "found": "as the middle of those two kicks, to within 2.7%", "the_Ta_leaves_just_above_it_as": "Ta", "ratio_to_the_frozen_removal_energy": 1.11}, "the_kicked_atoms": {"about": "In r²SCAN, before the kick. Bonds are judged by distance, up to 1.25 times the covalent radii's sum, but none is counted between a compound's cations, and only one for an H on a non-metal. Bader's charges scatter by about 0.1 e between like atoms.", "kicked_mass_Da": 180.9, "depth_of_the_Ta_under_the_highest_atom_Å": 0.18, "bonds_to_the_rest_Å": {"Ta–C": [2.12, 2.23, 2.23, 2.23, 2.23]}, "Bader_charges_e": {"the_kicked_Ta": 1.86, "mean_of_the_atoms_that_hold_it": {"C": -1.84}}}, "frozen_removal_energy": {"about": "The energy to take the kicked atoms far away with every atom frozen, theirs and the slab's, as single points on the r²SCAN structure. The slab and the free atoms are each neutral, and each the lowest that a few starting spins led to. The other methods start from r²SCAN's electronic states, and only rVV10 has long-range dispersion. Nothing relaxes, so it's more than a desorption energy.", "eV": {"r²SCAN": 12.87, "r²SCAN+rVV10": 13.28, "PBEsol": 14.24, "RPBE": 12.04}, "the_methods": "agree that it costs energy", "spread_eV": 2.2, "spread_%_of_r²SCAN's": 17.1, "moments_in_r²SCAN_μB": {"free Ta": 3, "the slab that is left": 0.03}}, "trials_in_r²SCAN": [{"kick_eV": 13.91, "outcome": "the Ta turned back", "after_fs": 467, "steps_calculated": 185, "highest_rise_Å": 3.71, "gained_by_changes_of_spin_state_eV": 0.05, "drift_of_the_total_energy_%_of_the_kick": 0.1}, {"kick_eV": 14.68, "outcome": "Ta leaves", "after_fs": 266, "steps_calculated": 113, "highest_rise_Å": 4.28, "kinetic_energy_along_the_normal_eV": 0.53, "binding_that_remains_eV": 0.16, "spare_eV": 0.4, "drift_of_the_total_energy_%_of_the_kick": -0.2}, {"kick_eV": 15.69, "outcome": "Ta leaves", "after_fs": 205, "steps_calculated": 84, "highest_rise_Å": 4.25, "kinetic_energy_along_the_normal_eV": 1.38, "binding_that_remains_eV": 0.14, "spare_eV": 1.25, "gained_by_changes_of_spin_state_eV": 0.01, "drift_of_the_total_energy_%_of_the_kick": -0.1}, {"kick_eV": 18.32, "outcome": "Ta leaves", "after_fs": 163, "steps_calculated": 70, "highest_rise_Å": 4.5, "kinetic_energy_along_the_normal_eV": 3.81, "binding_that_remains_eV": 0.14, "spare_eV": 3.66, "gained_by_changes_of_spin_state_eV": 0.11, "drift_of_the_total_energy_%_of_the_kick": 0.0}], "least_energy_of_a_particle_that_could_give_the_kick": {"about": "By the kinematics of one elastic head-on collision, from the r²SCAN threshold. They hold only for one direct hit from behind the atom, as by an electron that has crossed a thin foil, and aren't thresholds for a plasma's ions.", "an_ion_eV": {"He": 169.0, "Ne": 39.6, "Ar": 24.1, "Kr": 16.5, "Xe": 14.7}, "an_electron_keV": 700.0}, "tests_of_the_method": {"The frozen removal energy in r²SCAN on a shifted 4×4 mesh": {"eV": 12.88, "difference_eV": 0.0, "difference_%": 0.0}}, "structure": {"about": "In Å, with atoms counted from 0.", "cell": [[8.907, 0.0, 0.0], [0.0, 8.907, 0.0], [0.0, 0.0, 20.7]], "symbols": ["Ta", "Ta", "Ta", "Ta", "Ta", "Ta", "Ta", "Ta", "C", "C", "C", "C", "C", "C", "C", "C", "Ta", "Ta", "Ta", "Ta", "Ta", "Ta", "Ta", "Ta", "C", "C", "C", "C", "C", "C", "C", "C", "Ta", "Ta", "Ta", "Ta", "Ta", "Ta", "Ta", "Ta", "C", "C", "C", "C", "C", "C", "C", "C", "Ta", "Ta", "Ta", "Ta", "Ta", "Ta", "Ta", "Ta", "C", "C", "C", "C", "C", "C", "C", "C"], "positions": [[2.227, 4.454, 2.0], [4.454, 6.68, 2.0], [2.227, 0.0, 2.0], [4.454, 2.227, 2.0], [6.68, 4.454, 2.0], [0.0, 6.68, 2.0], [6.68, 0.0, 2.0], [0.0, 2.227, 2.0], [4.454, 4.454, 2.0], [6.68, 6.68, 2.0], [4.454, 0.0, 2.0], [6.68, 2.227, 2.0], [0.0, 4.454, 2.0], [2.227, 6.68, 2.0], [0.0, 0.0, 2.0], [2.227, 2.227, 2.0], [4.454, 4.454, 4.227], [6.68, 6.68, 4.227], [4.454, 0.0, 4.227], [6.68, 2.227, 4.227], [0.0, 4.454, 4.227], [2.227, 6.68, 4.227], [0.0, 0.0, 4.227], [2.227, 2.227, 4.227], [6.68, 4.454, 4.227], [0.0, 6.68, 4.227], [6.68, 0.0, 4.227], [0.0, 2.227, 4.227], [2.227, 4.454, 4.227], [4.454, 6.68, 4.227], [2.227, 0.0, 4.227], [4.454, 2.227, 4.227], [6.681, 4.454, 6.479], [0.0, 6.68, 6.479], [6.681, 0.0, 6.479], [0.0, 2.227, 6.479], [2.227, 4.454, 6.479], [4.454, 6.68, 6.479], [2.227, 0.0, 6.479], [4.454, 2.227, 6.479], [0.0, 4.454, 6.49], [2.227, 6.68, 6.49], [0.0, 0.0, 6.49], [2.227, 2.227, 6.49], [4.454, 4.454, 6.49], [6.68, 6.68, 6.49], [4.454, 0.0, 6.49], [6.68, 2.227, 6.49], [0.0, 4.454, 8.605], [2.227, 6.681, 8.605], [0.0, 0.0, 8.605], [2.227, 2.227, 8.605], [4.454, 4.454, 8.605], [6.681, 6.681, 8.605], [4.454, 0.0, 8.605], [6.681, 2.227, 8.605], [2.227, 4.454, 8.785], [4.454, 6.681, 8.785], [2.227, 0.0, 8.785], [4.454, 2.227, 8.785], [6.681, 4.454, 8.785], [0.0, 6.681, 8.784], [6.681, 0.0, 8.785], [0.0, 2.227, 8.785]], "held_atoms": [0, 1, 2, 3, 4, 5, 6, 7, 8, 9, 10, 11, 12, 13, 14, 15, 16, 17, 18, 19, 20, 21, 22, 23, 24, 25, 26, 27, 28, 29, 30, 31], "kicked_atoms": [48], "direction_of_the_kick": [0, 0, 1], "moves_of_over_0.2_Å_by_the_end_of_the_trial_at_14.68_eV": {"Ta 48": [-0.01, 0.0, 4.28]}}, "run_times": ["r²SCAN relaxation in VASP (64 atoms): 868 s on 32 vCPUs (AMD EPYC).", "single point in VASP (r²SCAN), 7 runs (63 to 64 atoms): 187 to 822 s each on 32 vCPUs (AMD EPYC, Intel Xeon).", "single points of a free atom or molecule in VASP, in several spin states (r²SCAN) (1 atoms): 1,323 s on 16 vCPUs (AMD EPYC).", "a leg of a r²SCAN trajectory in VASP, 17 runs (64 atoms): 1,394 to 9,095 s each on 32 vCPUs (AMD EPYC, Intel Xeon).", "single points in VASP (r²SCAN, r²SCAN+rVV10, PBEsol, RPBE), 2 runs (63 to 64 atoms): 299 to 469 s each on 32 vCPUs (AMD EPYC, Intel Xeon).", "single points of a free atom or molecule in VASP, in several spin states (r²SCAN, r²SCAN+rVV10, PBEsol, RPBE) (1 atoms): 979 s on 16 vCPUs (AMD EPYC).", "r²SCAN single point in VASP, with Bader's charges by critic2 (64 atoms): 228 s on 32 vCPUs (AMD EPYC)."]}